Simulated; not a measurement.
{"material": "amorphous Sb₂₀Ge₁₆Se₆₄", "nominal_atomic_percent": {"Ge": 16.0, "Sb": 20.0, "Se": 64.0}, "how_its_cells_were_made": "A learned potential (a NEP) cooled 6 melts of about 100 atoms (starting temperature 1200 K) at 0.7 K/ps, under 0.3 GPa, and another, PET-MAD, annealed them. VASP, in r²SCAN+rVV10 without spin, then relaxed each glass's atoms and volume at 0 K. The melts were cooled under a load, which was chosen to bring six trial glasses near their measured densities. So fast a quench leaves more disorder than a real glass has, and the composition may really crystallise or unmix.", "cell": "Number 2 of 6. One cell's values scatter about the glass's.", "atoms_in_the_cell": {"Ge": 16, "Sb": 20, "Se": 64}, "structure": {"method": "A learned potential's quench, last relaxed in r²SCAN+rVV10 by our DFT code.", "cubic_cell_side_angstrom": 14.577, "positions_angstrom": {"Ge": [[11.95, 4.17, 9.97], [2.67, 5.62, 13.15], [9.75, 7.84, 1.61], [4.25, 2.74, 7.65], [2.41, 0.71, 0.42], [0.83, 3.65, 1.46], [6.54, 11.71, 9.4], [0.47, 9.69, 1.88], [5.55, 11.93, 4.04], [6.89, 6.58, 3.42], [13.69, 11.87, 11.32], [11.47, 10.66, 7.36], [1.12, 8.53, 5.31], [11.56, 1.07, 3.67], [8.54, 9.83, 4.51], [8.81, 2.05, 13.08]], "Sb": [[8.52, 8.63, 9.48], [6.57, 13.18, 12.27], [10.87, 5.08, 13.55], [6.11, 3.5, 4.65], [0.59, 4.46, 9.32], [11.94, 13.82, 6.48], [6.9, 5.13, 9.84], [10.3, 0.62, 10.47], [9.52, 3.52, 2.73], [1.41, 0.79, 10.04], [12.33, 8.86, 3.89], [14.3, 3.18, 4.6], [0.35, 8.84, 13.05], [4.67, 2.31, 13.0], [8.61, 13.15, 1.02], [4.23, 12.26, 0.95], [4.89, 7.93, 11.36], [3.88, 6.71, 6.16], [4.15, 13.66, 7.54], [12.69, 13.19, 0.54]], "Se": [[11.12, 1.69, 12.74], [5.62, 13.81, 2.58], [10.81, 1.44, 1.49], [4.79, 10.26, 2.55], [4.9, 6.33, 13.45], [10.37, 13.79, 4.43], [1.14, 10.58, 3.97], [10.17, 12.51, 7.96], [4.07, 2.35, 0.96], [3.44, 14.58, 12.92], [2.72, 4.39, 6.78], [7.61, 6.97, 1.24], [6.53, 3.35, 7.79], [7.56, 1.91, 3.23], [3.98, 1.51, 9.68], [10.5, 12.52, 13.88], [10.36, 5.57, 11.07], [7.67, 11.89, 5.19], [8.41, 11.92, 10.84], [2.61, 3.59, 11.99], [4.1, 1.09, 5.92], [11.04, 2.37, 8.72], [4.71, 11.85, 10.9], [2.19, 9.42, 0.26], [0.37, 1.84, 14.57], [7.93, 1.69, 10.9], [12.98, 5.42, 8.25], [1.34, 13.15, 8.67], [1.08, 10.56, 11.25], [8.29, 6.45, 8.1], [10.78, 6.75, 3.43], [14.0, 7.63, 2.25], [10.11, 8.99, 6.18], [0.45, 2.14, 8.08], [2.21, 6.81, 4.15], [13.74, 3.61, 11.4], [7.47, 0.71, 14.52], [8.16, 5.16, 4.84], [10.96, 3.01, 4.9], [13.5, 7.96, 6.04], [13.86, 0.64, 4.03], [13.09, 10.62, 0.81], [1.55, 5.77, 0.62], [8.43, 4.18, 14.06], [13.86, 13.67, 12.87], [1.97, 13.5, 1.85], [1.71, 7.14, 11.57], [4.95, 5.34, 3.03], [2.07, 3.05, 3.38], [10.68, 7.7, 14.01], [6.59, 8.5, 4.78], [6.66, 13.65, 8.03], [6.42, 9.62, 8.32], [7.01, 11.53, 14.27], [13.34, 4.24, 2.45], [13.63, 13.25, 9.37], [3.86, 11.86, 5.68], [13.15, 11.57, 5.99], [11.73, 10.47, 11.14], [9.51, 10.13, 2.33], [7.48, 7.6, 11.65], [4.55, 6.18, 9.46], [12.41, 9.35, 9.18], [2.37, 8.54, 7.33]]}}, "density": {"method": "The volume that VASP's r²SCAN+rVV10 gave after the learned potential's quench.", "known_error": "It was about 4% under the measured density in 32 chalcogenide glasses and films.", "g_per_cm3": 4.64}, "thermal_conductivity": {"method": "Calculated by the harmonic theory of Allen and Feldman, in r²SCAN+rVV10 without spin, by our plane-wave PAW DFT code. That relaxed the cell's atoms again at its volume, to 0.003 eV/Å, and found its force constants by perturbation theory, at 300 eV and Γ. They were interpolated to 4×4×4 wavevectors, with the long-ranged forces of the Born charges. A mode's diffusivity sums its couplings to the others by the heat flux, and we gave that sum's delta function a Gaussian's standard deviation of 0.38 meV, which is four spacings of the lower half of the modes. The modes have Bose–Einstein statistics, and the structure is frozen at every temperature. Anharmonicity, the long free paths of sound waves, any electrons' heat and a film's interfaces are left out.", "known_error": "It usually reads low, and it failed its check on changes. For about 35 chalcogenide glasses and films at room temperature, it gave a median of about 0.75 of the measured value, and 0.6 to 1.15 for eight in ten. Most bulk selenides read about 0.7, as did Ge₂Sb₂Te₅, the best-measured film, while one laboratory's films and two Te-rich glasses mostly read high. It followed the changes among bulk Ge–Ga–Se glasses, but among like tellurides it did worse than assuming none. Other temperatures are unchecked, and many such glasses soften or crystallise below 600 K.", "at_300_k_w_per_m_k": 0.138, "along_x_y_and_z_at_300_k_w_per_m_k": [0.133, 0.145, 0.137], "by_temperature_w_per_m_k": {"100 K": 0.123, "150 K": 0.132, "200 K": 0.135, "250 K": 0.137, "300 K": 0.138, "400 K": 0.14, "500 K": 0.14, "600 K": 0.14}}, "dielectric_response": {"method": "Perturbation theory in r²SCAN+rVV10 by our DFT code, on one shifted k-point, with the ions' part from the harmonic modes at Γ. One soft mode can dominate that part in a cell.", "known_error": "These weren't checked against measurements, and defect levels in a quenched cell's gap can inflate them. In 99 chalcogenide cells the electronic constant was a median 6% above that of a method in VASP, and the static one 9%.", "electronic_dielectric_constant": 7.55, "static_dielectric_constant": 12.2, "mean_born_charges_e": {"Ge": 2.51, "Sb": 2.69, "Se": -1.47}}, "run_times": ["r²SCAN+rVV10 relaxation, perturbation theory with a field and Allen–Feldman sums in our DFT code (100 atoms): 1,161 s on 16 vCPUs (AMD EPYC)."]}